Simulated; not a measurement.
{"formula": "BaY4Si3O13", "space_group": "P6_3", "property": "relaxed structure and formation energy", "method": {"name": "r²SCAN", "program": "dft", "known_error": "On oxides and halides in our tests, it missed measured formation enthalpies by 0.07 eV per atom and volumes by 1% on average. Its competing phases and elements may have used any of our builds. Put on one zero, their energies agreed within 0.13 meV per atom in nine of ten, but about one magnetic run in fifty ended in another state."}, "notes": ["The hull is built from a list of measured and predicted phases of these elements, in the same method. Most of those were relaxed by a learned potential and then loosely by DFT, which in a few left the potential's cell as it was.", "In our tests the cohesive energies of 22 transition metals missed by 0.4 eV per atom on average, and a compound carries its elements' errors in proportion.", "A label such as Y1 counts that element's sites, in the structure's order.", "The formation energy is relative to bcc Ba, hcp Y (ferromagnetic in r²SCAN, unlike the real metal; the moments lower that metal by about 40 meV per Y atom), diamond Si and O₂ molecules.", "Our list of phases has no other structure of this formula, so none was compared.", "The gap in r²SCAN is typically 20 to 30% too narrow, by our tests."], "structure": {"cell": {"a": 9.41, "c": 7.017}, "sites": [["Ba", "2b", "1/3", "2/3", -0.0034], ["Y", "2b", "1/3", "2/3", 0.4982], ["Y", "6c", 0.005, 0.7709, 0.2453], ["Si", "6c", 0.0213, 0.6349, 0.7493], ["O", "2a", 0, 0, 0.2672], ["O", "6c", 0.1009, 0.7571, 0.9317], ["O", "6c", 0.0699, 0.7604, 0.5691], ["O", "6c", 0.1068, 0.5229, 0.7112], ["O", "6c", 0.1756, 0.4708, 0.2818]], "relaxed_in": "r²SCAN", "before_relaxation": {"source": "a guess, made by putting other elements into a known structure and scaling its cell", "space_group": "P6_3", "cell": {"a": 9.39, "c": 6.931}, "sites": [["Ba", "2b", "1/3", "2/3", 0], ["Y", "2b", "1/3", "2/3", 0.4989], ["Y", "6c", 0.0107, 0.7669, 0.2488], ["Si", "6c", 0.03, 0.6271, 0.7505], ["O", "2a", 0, 0, 0.2485], ["O", "6c", 0.0859, 0.7472, 0.931], ["O", "6c", 0.089, 0.7455, 0.5668], ["O", "6c", 0.1282, 0.5306, 0.7497], ["O", "6c", 0.1631, 0.4908, 0.2487]]}}, "values": {"formation_energy_eV_per_atom": -3.535, "energy_above_hull_meV_per_atom": 23, "cohesive_energy_eV_per_atom": 6.84, "band_gap_eV": 5.19, "gap_is_direct": true, "least_direct_gap_eV": 5.19, "density_g_per_cm3": 4.85, "volume_Å3_per_atom": 12.81, "magnetic_order": "none", "dimensions_of_bonding": 3, "is_polar": true, "nearest_neighbours_Å": {"Si–O": 1.62, "Y–O": 2.19, "Ba–O": 2.62}, "neighbours": {"Ba": "9 O (3 at 2.62, 3 at 2.74 and 3 at 2.75 Å)", "Y1": "6 O (3 at 2.27 and 3 at 2.39 Å) [3 more O at 3.06 Å]", "Y2": "7 O at 2.19 to 2.53 Å [distorted YO₇ pentagonal bipyramid; 1 more O at 3.10 Å]", "Si": "4 O (1 at 1.62, 2 at 1.63 and 1 at 1.64 Å) [SiO₄ tetrahedron, angles 104 to 114°]", "O1": "3 Y at 2.19 Å", "O2, O4 and O5": "1 Si at 1.62 to 1.64 Å, 2 Y at 2.27 to 2.53 Å and 1 Ba at 2.62 to 2.75 Å", "O3": "1 Si at 1.63 Å and 2 Y at 2.37 and 2.38 Å"}, "shortest_distances_of_other_pairs_Å": {"Y–Si": 3.03, "Ba–Si": 3.29, "Ba–Y": 3.5, "Y–Y": 3.78}, "lowest_mixture_of_other_formulas": [{"formula": "Y2SiO5", "space_group": "C2/c", "share_of_atoms": 0.635, "formation_energy_eV_per_atom": -3.656, "structure_is_from": "the Materials Project"}, {"formula": "BaY2Si3O10", "space_group": "P2_1/m", "share_of_atoms": 0.254, "formation_energy_eV_per_atom": -3.441, "structure_is_from": "the Materials Project"}, {"formula": "Ba2SiO4", "space_group": "Pnma", "share_of_atoms": 0.111, "formation_energy_eV_per_atom": -3.263, "structure_is_from": "the Materials Project"}], "energy_above_that_mixture_meV_per_atom": 23}, "notes_on_the_results": {"notes": ["DFT reaches this structure both by itself and after a learned potential has taken the relaxation's first steps. No distortion of lower symmetry was looked for, except any that an order of spins or orbitals brings, so the crystal may be unstable against one.", "Through its 9 O, Ba shares faces with 2 Y, edges with 6 Y and 3 Si, and corners with 3 Si. Through its 6 O, Y1 shares faces with 2 Ba, and corners with 6 Y (Y–O–Y 116 to 117°) and 6 Si. Through its 7 O, Y2 shares edges with 2 Ba and 1 Si, and corners with 8 Y and 4 Si. Through its 4 O, Si shares edges with 1 Ba and 1 Y, and corners with 1 Ba and 6 Y.", "No moments survive from a start with parallel spins.", "The band gap is direct, at Γ. The valence bands are as high at K, to within 0.01 eV."]}, "run_times": {"relaxation_and_ground_state": ["The learned potential PET-MAD, first guess at the structure, which DFT may not use (42 atoms): 14 s on 4 vCPUs (AMD EPYC).", "r²SCAN single point, 3 runs (42 atoms): from 16 s (96 k-points) to 19 s (36 k-points, spin-polarised) on 16 vCPUs (AMD EPYC), summing to 53 s.", "r²SCAN relaxation, 2 runs (42 atoms): 17 s (36 k-points, 4 steps) and 17 s (3×3×3 k-mesh, 6 steps) on 16 vCPUs (AMD EPYC).", "r²SCAN single point with band energies, 2 runs (42 atoms, 36 k-points): 20 s (bands at 18 k-points) and 36 s (bands at 49 k-points) on 16 vCPUs (AMD EPYC).", "Together these used 39 vCPU-minutes."]}}